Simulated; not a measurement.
{"formula": "Ba8Ga10O5(BO3)12", "space_group": "P-1", "property": "relaxed structure and formation energy", "method": {"name": "r²SCAN", "program": "dft", "known_error": "On oxides and halides in our tests, it missed measured formation enthalpies by 0.07 eV per atom and volumes by 1% on average. Its competing phases and elements may have used any of our builds. Put on one zero, their energies agreed within 0.13 meV per atom in nine of ten, but about one magnetic run in fifty ended in another state."}, "notes": ["A learned potential took the relaxation's first steps, and DFT finished it. No distortion of lower symmetry was looked for, except any that an order of spins or orbitals brings, so the crystal may be unstable against one.", "The hull is built from a list of measured and predicted phases of these elements, in the same method. Most of those were relaxed by a learned potential and then loosely by DFT, which in a few left the potential's cell as it was.", "A label such as Ba1 counts that element's sites, in the structure's order.", "The formation energy is relative to bcc Ba, α-Ga, α-rhombohedral B and O₂ molecules.", "Our list of phases has no other structure of this formula, so none was compared.", "The gap in r²SCAN is typically 20 to 30% too narrow, by our tests."], "structure": {"cell": {"a": 9.346, "b": 9.89, "c": 11.21, "alpha": 76.39, "beta": 73.41, "gamma": 77.91}, "sites": [["Ba", "2i", 0.2746, 0.4569, 0.8537], ["Ba", "2i", 0.2942, 0.0748, 0.4475], ["Ba", "2i", 0.2963, 0.557, 0.4406], ["Ba", "2i", 0.301, 0.9243, 0.8475], ["Ga", "2i", 0.0494, 0.1652, 0.0102], ["Ga", "2i", 0.0791, 0.2884, 0.7049], ["Ga", "2i", 0.0828, 0.7845, 0.6982], ["Ga", "2i", 0.373, 0.8658, 0.2046], ["Ga", "2i", 0.3955, 0.3678, 0.1858], ["B", "2i", 0.0627, 0.9284, 0.3346], ["B", "2i", 0.0673, 0.4298, 0.3396], ["B", "2i", 0.3198, 0.1519, 0.0939], ["B", "2i", 0.3835, 0.6593, 0.0615], ["B", "2i", 0.4004, 0.2142, 0.6541], ["B", "2i", 0.4023, 0.7167, 0.6439], ["O", "1a", 0, 0, 0], ["O", "2i", 0.0458, 0.5656, 0.3617], ["O", "2i", 0.0517, 0.0643, 0.3509], ["O", "2i", 0.0609, 0.6211, 0.6593], ["O", "2i", 0.0631, 0.1179, 0.672], ["O", "2i", 0.0681, 0.2977, 0.8661], ["O", "2i", 0.0856, 0.7533, 0.8641], ["O", "2i", 0.199, 0.8418, 0.3327], ["O", "2i", 0.2075, 0.3523, 0.3274], ["O", "2i", 0.2472, 0.1057, 0.0247], ["O", "2i", 0.2791, 0.312, 0.6223], ["O", "2i", 0.2799, 0.8196, 0.6206], ["O", "2i", 0.3169, 0.2931, 0.0843], ["O", "2i", 0.3685, 0.8001, 0.0683], ["O", "2i", 0.3824, 0.5609, 0.1714], ["O", "2i", 0.3978, 0.0529, 0.173], ["O", "2i", 0.3993, 0.6303, 0.9448], ["O", "2i", 0.4186, 0.5854, 0.6234], ["O", "2i", 0.4367, 0.0868, 0.6222], ["O", "2i", 0.4774, 0.2544, 0.7272], ["O", "2i", 0.4995, 0.2446, 0.3017]], "relaxed_in": "r²SCAN", "before_relaxation": {"source": "a guess, made by putting other elements into another crystal's structure, and relaxing or resizing it with learned potentials", "space_group": "P-1", "cell": {"a": 9.363, "b": 9.933, "c": 11.244, "alpha": 76.33, "beta": 73.6, "gamma": 77.92}, "sites": [["Ba", "2i", 0.2793, 0.4527, 0.8511], ["Ba", "2i", 0.2955, 0.0739, 0.4479], ["Ba", "2i", 0.296, 0.5546, 0.4422], ["Ba", "2i", 0.3004, 0.9222, 0.8484], ["Ga", "2i", 0.0505, 0.1644, 0.0091], ["Ga", "2i", 0.0773, 0.2891, 0.705], ["Ga", "2i", 0.0799, 0.7858, 0.7009], ["Ga", "2i", 0.3738, 0.8658, 0.2039], ["Ga", "2i", 0.3957, 0.3677, 0.185], ["B", "2i", 0.0656, 0.9262, 0.3346], ["B", "2i", 0.0693, 0.4276, 0.3382], ["B", "2i", 0.3203, 0.1508, 0.0942], ["B", "2i", 0.3842, 0.6582, 0.0619], ["B", "2i", 0.3978, 0.2133, 0.6559], ["B", "2i", 0.4002, 0.7166, 0.6459], ["O", "1a", 0, 0, 0], ["O", "2i", 0.0476, 0.5634, 0.3597], ["O", "2i", 0.0544, 0.0628, 0.3484], ["O", "2i", 0.0583, 0.6237, 0.6604], ["O", "2i", 0.0603, 0.1212, 0.6699], ["O", "2i", 0.0708, 0.2954, 0.8651], ["O", "2i", 0.084, 0.7545, 0.8659], ["O", "2i", 0.2019, 0.8404, 0.333], ["O", "2i", 0.2094, 0.3509, 0.3272], ["O", "2i", 0.248, 0.1052, 0.0248], ["O", "2i", 0.2777, 0.3117, 0.6225], ["O", "2i", 0.2777, 0.8194, 0.6232], ["O", "2i", 0.3171, 0.2916, 0.0847], ["O", "2i", 0.3687, 0.7983, 0.0692], ["O", "2i", 0.3839, 0.5599, 0.1719], ["O", "2i", 0.3988, 0.052, 0.1728], ["O", "2i", 0.3995, 0.6296, 0.9457], ["O", "2i", 0.4161, 0.586, 0.6249], ["O", "2i", 0.4333, 0.0864, 0.6244], ["O", "2i", 0.4749, 0.2526, 0.7291], ["O", "2i", 0.4999, 0.2451, 0.3014]]}}, "values": {"formation_energy_eV_per_atom": -2.648, "energy_above_hull_meV_per_atom": 0, "cohesive_energy_eV_per_atom": 5.96, "band_gap_eV": 4.34, "gap_is_direct": false, "least_direct_gap_eV": 4.39, "density_g_per_cm3": 4.49, "volume_Å3_per_atom": 13.43, "magnetic_order": "none", "dimensions_of_bonding": 3, "is_polar": false, "nearest_neighbours_Å": {"B–O": 1.34, "Ga–O": 1.8, "Ba–O": 2.68}, "neighbours": {"Ba1": "9 O at 2.69 to 3.29 Å [1 more O at 3.57 Å]", "Ba2 and Ba4": "10 O at 2.68 to 3.38 Å [1 more O at 3.70 to 3.76 Å]", "Ba3": "9 O at 2.71 to 3.04 Å [3 more O at 3.59 to 3.70 Å]", "Ga1, Ga2, Ga3 and Ga4": "4 O at 1.80 to 1.87 Å [GaO₄ tetrahedron, angles 100 to 118°]", "Ga5": "5 O at 1.86 to 2.05 Å [GaO₅ trigonal bipyramid]", "B1, B2, B3, B4, B5 and B6": "3 O at 1.34 to 1.40 Å", "O1": "2 Ga at 1.82 Å (180° apart) and 2 Ba at 2.89 Å", "O2, O3, O10, O13 and O14": "1 B at 1.37 to 1.39 Å, 1 Ga at 1.81 to 1.87 Å (B–O–Ga 124 to 128°) and 1 Ba at 2.68 to 2.85 Å", "O4, O5 and O8": "1 B at 1.37 to 1.39 Å, 1 Ga at 1.83 to 1.85 Å (B–O–Ga 124 to 131°) and 2 Ba (1 at 2.86 to 2.88 and 1 at 3.27 to 3.38 Å)", "O6": "2 Ga at 1.80 and 1.82 Å (132° apart) and 1 Ba at 2.69 Å", "O7": "2 Ga at 1.82 Å (127° apart) and 2 Ba at 2.83 and 3.10 Å", "O9, O12, O15, O16, O17 and O20": "1 B at 1.36 to 1.40 Å, 1 Ga at 1.85 to 2.05 Å (B–O–Ga 120 to 131°) and 2 Ba at 2.77 to 3.11 Å", "O11": "1 B at 1.40 Å, 1 Ga at 1.87 Å (B–O–Ga 121°) and 3 Ba (1 at 2.78, 1 at 3.23 and 1 at 3.35 Å)", "O18 and O19": "1 B at 1.34 Å and 3 Ba at 2.70 to 2.77 Å", "O21": "1 B at 1.39 Å, 1 Ga at 1.90 Å (B–O–Ga 125°) and 2 Ba at 2.70 and 2.73 Å"}, "shortest_distances_of_other_pairs_Å": {"Ba–B": 3.22, "Ga–Ga": 3.27, "Ba–Ga": 3.41}, "lowest_mixture_of_other_formulas": [{"formula": "BaB2O4", "space_group": "P2_1/c", "share_of_atoms": 0.493, "formation_energy_eV_per_atom": -2.903, "structure_is_from": "our own calculations"}, {"formula": "BaGa4O7", "space_group": "P6_3/m", "share_of_atoms": 0.338, "formation_energy_eV_per_atom": -2.316, "structure_is_by_analogy": true}, {"formula": "BaGa2B2O7", "space_group": "Cmcm", "share_of_atoms": 0.169, "formation_energy_eV_per_atom": -2.57, "structure_is_from": "the Materials Project"}], "energy_above_that_mixture_meV_per_atom": 0}, "notes_on_the_results": {"notes": ["Through its 9 to 10 O, each Ba shares faces with 2 Ba, edges with 1 to 2 Ba, 2 to 4 Ga and 1 to 2 B, and corners with 1 to 2 Ba, 2 to 4 Ga and 4 to 7 B. Through its 4 to 5 O, each Ga shares edges with 2 to 4 Ba, and corners with 1 to 3 Ba, 0 to 3 Ga (Ga–O–Ga 127 to 180°) and 1 to 5 B. Through its 3 O, each B shares edges with 0 to 2 Ba, and corners with 3 to 5 Ba and 2 to 3 Ga.", "The BaB₂O₄ in the mixture lies 8 meV per atom below a measured form, which is in space group R3c (COD 2015570).", "The relaxed crystal is itself among the listed phases, one built by analogy with a form of Ba₈Al₁₀B₁₂O₄₁.", "No moments survive from a start with parallel spins.", "The band gap is indirect, from the zone-boundary point k = (0.5, 0.5, 0) to Γ. The least direct gap lies at Γ. Here k is in the reciprocal axes of the conventional cell."]}, "run_times": {"relaxation_and_ground_state": ["The learned potential PET-MAD, first guess at the structure, which DFT may not use (71 atoms): 40 s on 4 vCPUs (AMD EPYC).", "r²SCAN single point, 2 runs (71 atoms): 28 s (45 k-points) and 47 s (12 k-points, spin-polarised) on 16 vCPUs.", "r²SCAN relaxation (71 atoms, 12 k-points, 7 steps): 24 s on 16 vCPUs (AMD EPYC).", "r²SCAN single point with band energies, 2 runs (71 atoms, 12 k-points): 42 s (bands at 29 k-points) and 51 s (bands at 74 k-points) on 16 vCPUs.", "Together these used 54 vCPU-minutes."]}}